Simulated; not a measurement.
{"step": "Al(C2H5)3* → Al(C2H5)2* + C2H5*", "covered_by": "C2H5*, 5 in the cell, or 4.7 a nm²", "face": "RuAl(100)", "about": "Part of a network of reactions for the thermal atomic layer deposition of RuAl on itself. The slab was cut from the crystal at rev-vdW-DF2's lattice (a = 2.993 Å), and is 8.8 Å thick, with its lowest 57% of atoms held and Al outermost. In rev-vdW-DF2 it had the lowest surface energy of 8 endings of 5 low-index faces that aren't polar, each in its smallest cell, at chemical potentials midway between those of the film's equilibria with its two neighbouring solids. In rev-vdW-DF2's tests of this slab with Cl, CO and an adatom, a finer k-mesh than the energies' moved an energy of adsorption by up to 0.02 eV (0.9%), a wider cell (where the site was the same) by 0.02 eV (0.9%), and more held layers by 0.02 eV (1.2%), where the percentages are of those energies' mean size.", "method": "Plane-wave PAW DFT in our DFT code. rev-vdW-DF2 made the structures and vibrations, from starts that learned potentials proposed, and r²SCAN+rVV10, optB88-vdW and RPBE are single points on those structures. optB88-vdW is close kin to rev-vdW-DF2, so their agreement shows little. RPBE has no dispersion, so it binds large fragments too weakly, to the slab and to each other. A star marks what is adsorbed. Energies are electronic, with no zero-point energy unless they say so. PET-MAD ran with D3 dispersion. The slab is Al48Ru36, with its lowest 48 atoms held, in a cell of 1.07 nm² by 27.5 Å, with a dipole correction. Its k-mesh is 2×2 shifted for structures and 3×3 for energies, which are extrapolated from a Gaussian smearing of 0.2 eV. Each energy had a search for lower electronic states. rev-vdW-DF2's also tested for a magnet, and the other methods have spin only where it found one. In a bond or a structure the slab's atoms are marked (s) and the layer's (l), and z is from the slab's highest atom under the layer alone. Atoms count as bonded within 1.22 times the sum of their covalent radii plus 0.1 Å, and hollows of different stacking aren't told apart. Wavenumbers are with the slab held still, so by the reduced mass the stretch of a bond to one of its atoms is too low, by up to about half where that atom is much the lighter. The layer is held still too, so the stretch of a heavy atom's bond to one of its light atoms can be several times too low. The layer's copies are spectators, and whatever the equation names is added to them. Every structure has that same count, which stay whole on the slab but are arranged anew, and its energy is taken against the layer alone, as its own search arranged it, which needn't be the lowest way. What is added can squeeze the spectators into the rest of a small cell, which can cost more than on a wide face at this coverage. Only a metal atom that is added, bare or in a complex, may bond to spectators, and not if one of its ligands is their like. Any other bond to one counts as another species, and so as another step. Whether such a layer would form, or last at a process's temperature, isn't tested here. Each reactant and product is at its lowest found, in a cell of its own with the whole layer. But Al(C2H5)3* was sought by landing the free molecule, so a lower form may lie behind a barrier. A path may pass through such a form, and the values still count from the given one.", "the_layer_alone_in_rev-vdW-DF2": {"copies_by_their_bonds": {"C to 1 Al": 5}}, "search": "The learned potential PET-MAD began 18 scans and 40 guesses with the bonds half made, tried tops in 80 further arrangements of the spectators, and refined the lowest. DFT tried 4 of its lowest paths, and a lower one may exist. Moves between sites, of the spectators too, are taken to be faster than the step.", "known_errors": ["Against 15 barriers of small molecules on Ru, Rh, Ir and NiAl, derived from measurements (three are those of functionals that match molecular beams, one of them RPBE), the mean absolute error was 0.41 eV (46% of the mean size) in rev-vdW-DF2, 0.50 (55%) in r²SCAN+rVV10, 0.35 (39%) in optB88-vdW and 0.16 (18%) in RPBE. On average rev-vdW-DF2 put the 7 from the gas 0.56 eV (77%) too low, the 5 splittings on the surface 0.29 eV (31%) too low and the 3 recombinations 0.28 eV (22%) too high. In rev-vdW-DF2, 29 differences between them of over 0.2 eV (0.87 on average) were 58% off, and 86% had the right sign. So rev-vdW-DF2 missed our pass mark (0.2 eV and 25%, with differences under 50% off and 85% right in sign). RPBE met it. Trends between faces are barely tested. No measured case had a halogen, a precursor or a large ligand, or was on Mo or a silicide.", "In all 26 whole reactions that were checked against tabulated enthalpies (of metal halides, carbonyls and RuO₄), all four methods put the way from the gaseous precursor to the film too far uphill, by a mean 1.6 to 1.9 eV a molecule (47% to 57% of the mean size). Their spread doesn't show this error, and how it's shared among the steps is unknown.", "That check is of clean faces. Among spectators only two values were checked, water's binding among O on Ru and CO's barrier to burning among O on Rh (with 0.44 of a layer, against the measured 0.5), and the mean absolute error was 0.18 eV (20% of the mean size) in rev-vdW-DF2, 0.33 (37%) in r²SCAN+rVV10, 0.18 (21%) in optB88-vdW and 0.27 (30%) in RPBE. These are too few for a pass.", "A lower arrangement may exist. A fragment that is no step's reactant has seldom had such a start.", "Of 161 random states and tops on covered faces, a search twice as long from another seed found one lower by over 0.1 eV for 29 (18%), by 1.12 eV at most, and only a higher one for 25. It found one for 1 of the 2 that had none.", "In 14 random cases with no spin in the narrower cells, VASP's r²SCAN+rVV10 gave the saddles' heights over their two ends within 0.008 eV of this program's on average (1.0% of their mean size), and 0.04 eV at worst."], "outcome": "The top is a saddle that was converged on DFT's forces, with a negative curvature along its mode. DFT relaxations from its two sides gave the structures before and after it. Those could stop at 0.05 eV/Å, so either may be a shelf and no true minimum.", "top_above_the_reactants_eV": {"covered": {"rev-vdW-DF2": 1.59, "r²SCAN+rVV10": 1.61, "optB88-vdW": 1.68, "RPBE": 2.97, "range": "1.38 eV, 70% of their mean size (0.09 eV without RPBE)"}, "clean": {"rev-vdW-DF2": 0.79, "r²SCAN+rVV10": 0.95, "optB88-vdW": 0.74, "RPBE": 0.7}}, "top_above_the_free_molecule_eV": {"covered": {"rev-vdW-DF2": 0.9, "r²SCAN+rVV10": 0.87, "optB88-vdW": 0.75, "RPBE": 3.48, "range": "2.73 eV, 182% of their mean size (0.15 eV without RPBE)", "signs": "agree"}, "clean": {"rev-vdW-DF2": -0.9, "r²SCAN+rVV10": -0.94, "optB88-vdW": -0.95, "RPBE": 0.4}}, "rise_of_the_top_from_the_clean_face_eV": {"rev-vdW-DF2": 1.8, "r²SCAN+rVV10": 1.81, "optB88-vdW": 1.7, "RPBE": 3.08, "range": "1.38 eV, 66% of their mean size (0.11 eV without RPBE)", "signs": "agree"}, "rates": {"about": "By transition-state theory, at kT/h over the highest in free energy of the top and the two sides, with no tunnelling, diffusion or count of equivalent paths. Where two fragments meet, a constant is per site, and is to be multiplied by both coverages. The adsorbate's atoms vibrate harmonically on a rigid slab, with imaginary modes and those under 50 cm⁻¹ raised to that, which understates the entropy of what is loosely bound. They leave out the layer's own vibrations and the entropy of its arrangements. The products apart have no energy here, so no rise to them is counted.", "°C": [200, 300, 400], "forward": {"rev-vdW-DF2_zero_point_change_to_the_top_eV": 0.03, "rev-vdW-DF2_prefactor_over_the_top_at_300_°C_per_s": "5.4e+09", "log10_rate_constant_per_s": {"rev-vdW-DF2": [-7.4, -4.5, -2.4], "r²SCAN+rVV10": [-7.7, -4.7, -2.6], "optB88-vdW": [-8.4, -5.3, -3.1], "RPBE": [-22.1, -16.6, -12.8], "range": [14.7, 12.1, 10.4], "range_without_RPBE": [1.0, 0.8, 0.7]}}, "from_the_gas": {"about": "Of an ideal gas that is trapped at every collision, and then either leaves or takes this step, on 15 sites a nm². It assumes a free way to where the path begins, which may be a ready hole in the layer, so the real chance may be orders of magnitude lower.", "collisions_per_site_and_s_at_10_Pa": [7600.0, 6900.0, 6300.0], "log10_chance_per_collision_if_the_way_in_is_free": {"rev-vdW-DF2": [-18.8, -16.9, -15.5], "r²SCAN+rVV10": [-18.4, -16.6, -15.3], "optB88-vdW": [-17.2, -15.6, -14.4], "RPBE": [-46.2, -39.6, -34.8], "range": [29.0, 24.0, 20.4], "range_without_RPBE": [1.6, 1.3, 1.1]}}}, "in_rev-vdW-DF2": {"apart": {"Al(C2H5)3*": "it lies clear of the slab"}, "along_the_path": {"before": {"eV_against_the_top_on_the_structures_mesh": -0.83, "parting_Al1–C16_Å": 1.97, "bonded": "it lies clear of the slab"}, "top": {"eV_against_the_top_on_the_structures_mesh": 0.0, "parting_Al1–C16_Å": 2.58, "bonded": "Al to 1 Al; C to 1 Al"}, "after": {"eV_against_the_top_on_the_structures_mesh": -0.08, "parting_Al1–C16_Å": 3.07, "bonded": "Al to 1 Al; C to 1 Al"}}, "at_the_top": {"bonds_to_the_slab_Å": {"Al1–Al(s)": [2.65], "C16–Al(s)": [2.09]}, "own_bonds_Å": {"Al1–C2": 2.01, "C2–C5": 1.54, "Al1–C9": 2.02, "C9–C12": 1.54, "C16–C19": 1.53}, "bader_charge_e": -0.78, "bader_charges_e": {"Al1": 1.45, "C2": -0.64, "C5": 0.03, "C9": -0.63, "C12": 0.04, "C16": -0.72, "C19": 0.02}, "work_function_eV": {"the_layer_alone": 4.18, "with_it": 4.24}, "wavenumbers_cm-1": "61i 86 100 115 123 140 152 159 191 205 207 211 219 242 252 271 327 332 399 423 501 575 601 628 877 891 902 913 948 953 967 985 987 1119 1125 1165 1168 1207 1229 1360 1364 1368 1384 1397 1417 1420 1434 1439 1447 1449 1459 2779 2797 2879 2884 2926 2932 2957 2958 2980 2981 3002 3003 3011 3037 3040", "to_the_nearest_spectators_Å": ["H4–H(l) 1.96", "H20–H(l) 1.97", "Al1–H(l) 2.46"], "structure_Å": "Al1 0.00 0.00 2.39; C2 1.21 1.60 2.54; H3 2.14 1.38 1.96; H4 0.74 2.48 2.07; C5 1.63 1.95 3.98; H6 0.76 2.02 4.65; H7 2.18 2.90 4.05; H8 2.29 1.17 4.40; C9 -0.34 -0.78 4.21; H10 -1.18 -1.49 4.18; H11 -0.72 0.09 4.78; C12 0.80 -1.43 5.01; H13 0.45 -1.75 6.01; H14 1.65 -0.76 5.17; H15 1.19 -2.33 4.51; C16 -2.28 1.18 2.14; H17 -2.12 0.32 2.82; H18 -3.39 1.19 2.18; C19 -1.77 2.47 2.78; H20 -2.56 3.02 3.32; H21 -1.37 3.20 2.04; H22 -0.97 2.30 3.51; Al(s) 0.00 -0.80 -0.14; Al(s) -2.33 0.93 0.06; H(l) 0.72 4.43 2.06; H(l) -4.37 2.35 3.69; H(l) 2.34 -0.53 2.91"}}, "notes": ["Al(C2H5)3* is bound differently on the clean face (Al to 4 Al and 1 Ru; C to 1 Al (×2)), so the two faces' values are of unlike states.", "In RPBE the reactant lies above the free molecule at this structure, so barriers and rates from that state mean little there."], "run_times": ["a search for a fragment's layers with the learned potential PET-MAD (168 atoms): 5,379 s on 16 vCPUs (AMD EPYC).", "anneals by molecular dynamics, and relaxations with a learned potential, and not DFT (119 atoms): 112 s on one shared H100.", "relaxations with a learned potential, and not DFT (119 atoms): 1 s on one shared H100.", "rev-vdW-DF2 relaxation of a slab in our DFT code, 5 runs (119 atoms): 69 to 296 s each on 16 vCPUs (AMD EPYC, Intel Xeon).", "rev-vdW-DF2 single point on a slab in our DFT code, with a search for lower electronic states, 3 runs (119 to 141 atoms): 23 to 422 s each on 16 vCPUs (AMD EPYC, Intel Xeon).", "a search for a fragment's poses with the learned potential PET-MAD (106 atoms): 1,202 s on 16 vCPUs (AMD EPYC).", "a search for a step's saddles with the learned potential PET-MAD, 2 runs (106 to 141 atoms): 2,076 to 2,494 s each on 16 vCPUs (AMD EPYC).", "a search for a fragment's poses among spectators with the learned potential PET-MAD (141 atoms): 2,548 s on 16 vCPUs (Intel Xeon).", "rev-vdW-DF2 search for a saddle and its ends in our DFT code, with the learned potential PET-MAD choosing the steps (141 atoms): 3,055 s on 16 vCPUs (Intel Xeon).", "r²SCAN+rVV10 single point on a slab in our DFT code, with a search for lower electronic states, 2 runs (119 to 141 atoms): 207 to 551 s each on 16 vCPUs (AMD EPYC, Intel Xeon).", "optB88-vdW single point on a slab in our DFT code, with a search for lower electronic states, 2 runs (119 to 141 atoms): 61 to 113 s each on 16 vCPUs (AMD EPYC, Intel Xeon).", "RPBE single point on a slab in our DFT code, with a search for lower electronic states, 2 runs (119 to 141 atoms): 37 to 173 s each on 16 vCPUs (AMD EPYC, Intel Xeon).", "rev-vdW-DF2 force constants of an adsorbate by finite differences in our DFT code, 4 runs (141 atoms): 488 to 1,290 s each on 16 vCPUs (AMD EPYC, Intel Xeon)."]}